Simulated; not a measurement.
{"material": "amorphous Dy₀.₇Ta₀.₃O₁.₅₄N₀.₁₇ on GaAs", "family": "amorphous insulators on silicon, germanium and other cubic channels", "design": {"channel": "GaAs", "host": "Dy", "guest": "Ta", "share": 0.3, "nitrogen": 0.1}, "what": "one periodic stack of amorphous Dy₀.₇Ta₀.₃O₁.₅₄N₀.₁₇ and GaAs(001), with two interfaces", "formula": "Dy33Ga48Ta14As40N9O83", "method": "A stack is periodic, with two abrupt interfaces on GaAs(001), and has no native oxide, interlayer, hydrogen or fixed charge. Both of the channel's faces end in Ga. The insulator has just enough extra anions to take the electrons of the faces' cut bonds. The insulator was melted and quenched between the faces by the learned potential PET-MAD, with every mass set to 25 u, under restraints that keep the channel whole, its back bonds free of anions, the anions apart and the film unpolarised. Then r²SCAN relaxed it for up to about eight steps at one k-point, with the channel's inner planes held, and lined up the two sides by the potentials at their atoms. The insulator's edges are medians over 6 cells of the glass alone, which PET-MAD quenched and r²SCAN relaxed. They are from PBE0 with 1/ε∞ of exact exchange, in one snapshot of PET-MAD's zero-point and 300 K vibrations. The channel's edges are HSE06's at r²SCAN's lattice, with the valence edge raised as spin–orbit coupling raises r²SCAN's. The code is our DFT code, but for the channel's lattice and spin–orbit shift and the glass's ε∞, which are VASP's.", "check_against_measurements": {"summary": "This method failed its check, against internal photoemission from one group on 12 channels and photoemission from seven groups on silicon. Between channels, a change in the insulator's conduction edge over the channel's valence edge was 0.68 eV off (root mean square), where 0.5 was allowed and predicting no change gives 0.70. A change of insulator was 0.69 eV off for electrons, against 0.64, and 0.87 for holes, against 0.92. Without silica, both were about twice as far off as predicting no change. Against internal photoemission, the conduction edges of insulators other than silica lay 0.5 eV too low on silicon, on average, and 0.5 eV too high on germanium. Barriers for holes were 0.7 eV too high on average, and Al₂O₃'s and HfO₂'s on silicon 0.9 to 2.3 eV too high. Nine of the alloy channels weren't compared, SiGe among them. The channel's gap, which the barrier for electrons subtracts, is unchecked, as are the density, the permittivity and the bonds.", "properties": {}}, "known_limit": "Where our DFT code holds a lanthanide's 4f shell in the core, it uses pslibrary's PAW files with an added f projector. That projector was set by agreement with VASP, so a repeat in VASP isn't wholly independent.", "caveats": ["The potential feels no long-range field, and it sets where the ions near the interface end up, and so the interface's dipole. Melting eight pairs again in r²SCAN moved their mean barriers by up to 0.7 eV, and the standard errors leave that out.", "A stack has a gap if r²SCAN gives it over 0.3 eV at its one k-point. The others are averaged in, and the mean is unsound if they are the majority.", "The learned potential treated Dy as Y. DFT has Dy with its 4f shell in the core, so the edges leave out any 4f levels.", "By our own rule, a cell is partly crystallised if its cations' strongest Bragg peak is over half a perfect crystal's. Glassy ones have 0.15 to 0.4 of it, and some lie between.", "The hybrid's gaps of these glasses can miss those of real films by about 2 eV either way. Silica's is 9.9 eV against a measured 8.9 (Afanas'ev and Stesmans, 2000)."], "this_stack": {"electron_barrier_ev": 1.367, "hole_barrier_ev": 2.696, "r2scan_gap_at_one_k_point_ev": 1.344}, "mean_of_all_stacks": {"electron_barrier_ev": 1.532, "hole_barrier_ev": 2.531, "percent_with_a_gap": 100.0}, "partly_crystallised": false, "strongest_bragg_peak_of_the_cations": 0.402, "mean_atom_of_the_channel_faces": {"bonds_to_insulator_anions": 2.0, "bonds_to_insulator_cations": 0.062, "bonds_along_the_face": 0.0, "share_with_under_four_bonds": 0.0}, "largest_force_left_ev_angstrom": 0.094, "quench_ps": 13.8, "structure_from_learned_potential": {"lattice_angstrom": [[11.336, 0.0, 0.0], [0.0, 11.336, 0.0], [0.0, 0.0, 32.039]], "sites_fractional": [["Ga", 0.027, 0.0202, 0.4368], ["Ga", 0.24, 0.2297, 0.4424], ["Ga", 0.9786, 0.475, 0.4364], ["Ga", 0.2, 0.6862, 0.4475], ["Ga", 0.5313, 0.0486, 0.4496], ["Ga", 0.7544, 0.2401, 0.4439], ["Ga", 0.5078, 0.4862, 0.4563], ["Ga", 0.7245, 0.7258, 0.4468], ["As", 0.1275, 0.3672, 0.3977], ["As", 0.3813, 0.1231, 0.3999], ["As", 0.1317, 0.8618, 0.4014], ["As", 0.3689, 0.6064, 0.4064], ["As", 0.6237, 0.3712, 0.4023], ["As", 0.8775, 0.1226, 0.3966], ["As", 0.6228, 0.8804, 0.4041], ["As", 0.8635, 0.6216, 0.3989], ["Ga", 0.9994, 0.2484, 0.353], ["Ga", 0.2524, 0.9933, 0.3555], ["Ga", 0.9965, 0.7491, 0.3554], ["Ga", 0.2521, 0.4978, 0.355], ["Ga", 0.501, 0.2524, 0.3551], ["Ga", 0.7482, 0.9934, 0.3552], ["Ga", 0.495, 0.7485, 0.3594], ["Ga", 0.7425, 0.4965, 0.3548], ["As", 0.125, 0.125, 0.3096], ["As", 0.375, 0.375, 0.3096], ["As", 0.125, 0.625, 0.3096], ["As", 0.375, 0.875, 0.3096], ["As", 0.625, 0.125, 0.3096], ["As", 0.875, 0.375, 0.3096], ["As", 0.625, 0.625, 0.3096], ["As", 0.875, 0.875, 0.3096], ["Ga", 0.0, 0.0, 0.2654], ["Ga", 0.25, 0.25, 0.2654], ["Ga", 0.0, 0.5, 0.2654], ["Ga", 0.25, 0.75, 0.2654], ["Ga", 0.5, 0.0, 0.2654], ["Ga", 0.75, 0.25, 0.2654], ["Ga", 0.5, 0.5, 0.2654], ["Ga", 0.75, 0.75, 0.2654], ["As", 0.125, 0.375, 0.2211], ["As", 0.375, 0.125, 0.2211], ["As", 0.125, 0.875, 0.2211], ["As", 0.375, 0.625, 0.2211], ["As", 0.625, 0.375, 0.2211], ["As", 0.875, 0.125, 0.2211], ["As", 0.625, 0.875, 0.2211], ["As", 0.875, 0.625, 0.2211], ["Ga", 0.0, 0.25, 0.1769], ["Ga", 0.25, 0.0, 0.1769], ["Ga", 0.0, 0.75, 0.1769], ["Ga", 0.25, 0.5, 0.1769], ["Ga", 0.5, 0.25, 0.1769], ["Ga", 0.75, 0.0, 0.1769], ["Ga", 0.5, 0.75, 0.1769], ["Ga", 0.75, 0.5, 0.1769], ["As", 0.125, 0.125, 0.1327], ["As", 0.375, 0.375, 0.1327], ["As", 0.125, 0.625, 0.1327], ["As", 0.375, 0.875, 0.1327], ["As", 0.625, 0.125, 0.1327], ["As", 0.875, 0.375, 0.1327], ["As", 0.625, 0.625, 0.1327], ["As", 0.875, 0.875, 0.1327], ["Ga", 0.0005, 0.0055, 0.0877], ["Ga", 0.2497, 0.251, 0.0866], ["Ga", 0.9958, 0.5092, 0.0883], ["Ga", 0.2484, 0.7543, 0.0869], ["Ga", 0.4982, 0.0022, 0.0878], ["Ga", 0.7516, 0.2521, 0.0892], ["Ga", 0.4983, 0.509, 0.0884], ["Ga", 0.7481, 0.7532, 0.0883], ["As", 0.1275, 0.3941, 0.0454], ["As", 0.3835, 0.1284, 0.0406], ["As", 0.1272, 0.8887, 0.0395], ["As", 0.3857, 0.6472, 0.0429], ["As", 0.6363, 0.3876, 0.0477], ["As", 0.8829, 0.1398, 0.0435], ["As", 0.63, 0.886, 0.0447], ["As", 0.8816, 0.6446, 0.0416], ["Ga", 0.0211, 0.2596, 0.0015], ["Ga", 0.2379, 0.0299, 0.9943], ["Ga", 0.9705, 0.8041, 0.9961], ["Ga", 0.2792, 0.4981, 0.0057], ["Ga", 0.4959, 0.2852, 0.0051], ["Ga", 0.7535, 0.0159, 0.0023], ["Ga", 0.5274, 0.7631, 0.9941], ["Ga", 0.7418, 0.5288, 0.0022], ["O", 0.6499, 0.3145, 0.6018], ["Ta", 0.7829, 0.4291, 0.5933], ["O", 0.9985, 0.8567, 0.8527], ["O", 0.1957, 0.0285, 0.7523], ["O", 0.6642, 0.7726, 0.7204], ["O", 0.7859, 0.2902, 0.8002], ["Dy", 0.9825, 0.3085, 0.6623], ["Dy", 0.2564, 0.5562, 0.6405], ["O", 0.1546, 0.2223, 0.6827], ["Dy", 0.3065, 0.2029, 0.6428], ["N", 0.4964, 0.1681, 0.6595], ["O", 0.6544, 0.1203, 0.9767], ["O", 0.8319, 0.445, 0.6522], ["O", 0.7697, 0.0162, 0.747], ["O", 0.0239, 0.5371, 0.957], ["O", 0.8593, 0.9111, 0.9749], ["O", 0.8009, 0.1095, 0.9158], ["O", 0.0705, 0.5884, 0.4662], ["O", 0.7655, 0.7573, 0.8946], ["O", 0.5532, 0.0851, 0.8962], ["O", 0.3508, 0.6216, 0.7897], ["O", 0.7314, 0.0323, 0.6411], ["O", 0.6114, 0.6171, 0.985], ["Dy", 0.8137, 0.9121, 0.6904], ["O", 0.8562, 0.577, 0.7375], ["O", 0.646, 0.274, 0.7152], ["Dy", 0.4305, 0.1679, 0.841], ["O", 0.281, 0.5537, 0.7142], ["Ta", 0.4973, 0.2471, 0.7421], ["Dy", 0.9488, 0.323, 0.528], ["O", 0.5597, 0.0762, 0.5718], ["O", 0.8893, 0.3507, 0.463], ["O", 0.806, 0.756, 0.7977], ["O", 0.1053, 0.5206, 0.7808], ["O", 0.1782, 0.7997, 0.6814], ["O", 0.2439, 0.7397, 0.8929], ["O", 0.9251, 0.1204, 0.6772], ["Dy", 0.5478, 0.3705, 0.6541], ["O", 0.0098, 0.2836, 0.9424], ["O", 0.2296, 0.0249, 0.9341], ["Ta", 0.6512, 0.1963, 0.9218], ["Dy", 0.368, 0.9376, 0.7793], ["N", 0.2522, 0.2768, 0.8938], ["Dy", 0.3099, 0.3934, 0.5485], ["O", 0.2501, 0.8086, 0.8149], ["O", 0.1239, 0.1264, 0.4669], ["O", 0.7505, 0.3806, 0.5348], ["Dy", 0.9281, 0.6001, 0.6694], ["O", 0.9197, 0.5018, 0.5676], ["Dy", 0.4138, 0.4113, 0.9167], ["O", 0.4326, 0.1139, 0.767], ["O", 0.5723, 0.5406, 0.6908], ["Dy", 0.4578, 0.5172, 0.7458], ["O", 0.3891, 0.3433, 0.7119], ["Dy", 0.0916, 0.5881, 0.5359], ["N", 0.7636, 0.7695, 0.5041], ["Dy", 0.1776, 0.4127, 0.8412], ["N", 0.0237, 0.7839, 0.5544], ["Ta", 0.1495, 0.1296, 0.795], ["O", 0.2605, 0.8293, 0.6011], ["Dy", 0.9142, 0.4329, 0.9084], ["O", 0.7565, 0.3137, 0.8906], ["O", 0.6117, 0.6161, 0.465], ["O", 0.1516, 0.1688, 0.9846], ["Dy", 0.1737, 0.9112, 0.8748], ["O", 0.021, 0.1414, 0.5478], ["O", 0.6204, 0.5706, 0.7845], ["O", 0.2962, 0.2405, 0.4976], ["O", 0.0565, 0.5727, 0.8773], ["N", 0.2109, 0.2801, 0.7897], ["Dy", 0.9009, 0.6875, 0.853], ["O", 0.4809, 0.9808, 0.8296], ["Dy", 0.8949, 0.0855, 0.6033], ["Dy", 0.6268, 0.9344, 0.5269], ["O", 0.9729, 0.8893, 0.7278], ["N", 0.5522, 0.7881, 0.9366], ["O", 0.0433, 0.7788, 0.9423], ["Dy", 0.3483, 0.8372, 0.5328], ["Ta", 0.6502, 0.6535, 0.9244], ["O", 0.2611, 0.5631, 0.9522], ["Dy", 0.8117, 0.1978, 0.7377], ["O", 0.5618, 0.3122, 0.9531], ["O", 0.3731, 0.3807, 0.9857], ["Ta", 0.346, 0.6837, 0.8456], ["O", 0.6692, 0.5597, 0.599], ["Dy", 0.1779, 0.385, 0.7282], ["O", 0.9982, 0.3396, 0.8502], ["Dy", 0.9252, 0.4321, 0.7879], ["Ta", 0.3366, 0.8441, 0.6665], ["Ta", 0.181, 0.1379, 0.5288], ["O", 0.2502, 0.2122, 0.5773], ["O", 0.981, 0.1144, 0.7965], ["O", 0.3689, 0.3921, 0.6239], ["Ta", 0.0965, 0.8122, 0.6066], ["O", 0.0718, 0.6624, 0.6277], ["O", 0.4908, 0.7471, 0.8506], ["Dy", 0.596, 0.2704, 0.5334], ["O", 0.8027, 0.7394, 0.6561], ["Dy", 0.2068, 0.6898, 0.75], ["O", 0.4665, 0.9517, 0.4921], ["O", 0.7808, 0.5388, 0.9448], ["O", 0.04, 0.0808, 0.8874], ["Dy", 0.0973, 0.0141, 0.6916], ["N", 0.4903, 0.4409, 0.5144], ["O", 0.8129, 0.9652, 0.5571], ["O", 0.3686, 0.8211, 0.7248], ["Dy", 0.8901, 0.9359, 0.7907], ["O", 0.2821, 0.007, 0.6609], ["N", 0.5061, 0.3435, 0.7885], ["Ta", 0.1427, 0.1792, 0.9217], ["O", 0.2294, 0.9891, 0.5365], ["O", 0.5308, 0.7778, 0.5524], ["O", 0.3241, 0.5256, 0.8663], ["Dy", 0.599, 0.9071, 0.8725], ["Dy", 0.6469, 0.4146, 0.8374], ["O", 0.5094, 0.8989, 0.6484], ["O", 0.2427, 0.7136, 0.5016], ["O", 0.9546, 0.9443, 0.4802], ["Dy", 0.6063, 0.692, 0.6517], ["Dy", 0.6116, 0.6122, 0.5326], ["O", 0.2493, 0.0575, 0.8352], ["O", 0.0899, 0.4676, 0.6718], ["Ta", 0.1247, 0.632, 0.9281], ["O", 0.1209, 0.3937, 0.5265], ["N", 0.6488, 0.1437, 0.4799], ["O", 0.5284, 0.3006, 0.8751], ["Ta", 0.5692, 0.0481, 0.63], ["O", 0.5692, 0.5402, 0.8935], ["O", 0.2454, 0.5585, 0.5734], ["O", 0.4007, 0.6937, 0.6489], ["Dy", 0.8699, 0.1862, 0.8527], ["O", 0.8239, 0.5191, 0.842], ["O", 0.7832, 0.985, 0.8479], ["O", 0.0136, 0.9426, 0.6304], ["Ta", 0.7282, 0.6657, 0.7573], ["Dy", 0.8865, 0.9418, 0.9059], ["O", 0.9637, 0.3273, 0.7322], ["Ta", 0.8967, 0.8576, 0.5231], ["O", 0.8926, 0.278, 0.5988]]}, "structure_after_r2scan": {"lattice_angstrom": [[11.336, 0.0, 0.0], [0.0, 11.336, 0.0], [0.0, 0.0, 32.039]], "sites_fractional": [["Ga", 0.0219, 0.0126, 0.435], ["Ga", 0.2336, 0.2231, 0.4423], ["Ga", 0.9728, 0.4681, 0.4365], ["Ga", 0.1916, 0.6763, 0.4486], ["Ga", 0.5262, 0.0376, 0.4484], ["Ga", 0.7472, 0.2352, 0.4426], ["Ga", 0.4997, 0.4801, 0.4546], ["Ga", 0.7193, 0.716, 0.4461], ["As", 0.1248, 0.3635, 0.3978], ["As", 0.3774, 0.1195, 0.3997], ["As", 0.132, 0.8568, 0.4011], ["As", 0.3632, 0.6037, 0.4061], ["As", 0.62, 0.3685, 0.4012], ["As", 0.874, 0.1196, 0.3959], ["As", 0.6219, 0.875, 0.4035], ["As", 0.8616, 0.618, 0.3984], ["Ga", 0.997, 0.2458, 0.353], ["Ga", 0.2503, 0.9913, 0.3555], ["Ga", 0.9951, 0.7473, 0.3556], ["Ga", 0.2489, 0.495, 0.3548], ["Ga", 0.4977, 0.249, 0.3549], ["Ga", 0.7455, 0.9907, 0.3549], ["Ga", 0.4921, 0.7459, 0.3595], ["Ga", 0.7403, 0.4939, 0.3544], ["As", 0.125, 0.125, 0.3096], ["As", 0.375, 0.375, 0.3096], ["As", 0.125, 0.625, 0.3096], ["As", 0.375, 0.875, 0.3096], ["As", 0.625, 0.125, 0.3096], ["As", 0.875, 0.375, 0.3096], ["As", 0.625, 0.625, 0.3096], ["As", 0.875, 0.875, 0.3096], ["Ga", 0.0, 0.0, 0.2654], ["Ga", 0.25, 0.25, 0.2654], ["Ga", 0.0, 0.5, 0.2654], ["Ga", 0.25, 0.75, 0.2654], ["Ga", 0.5, 0.0, 0.2654], ["Ga", 0.75, 0.25, 0.2654], ["Ga", 0.5, 0.5, 0.2654], ["Ga", 0.75, 0.75, 0.2654], ["As", 0.125, 0.375, 0.2211], ["As", 0.375, 0.125, 0.2211], ["As", 0.125, 0.875, 0.2211], ["As", 0.375, 0.625, 0.2211], ["As", 0.625, 0.375, 0.2211], ["As", 0.875, 0.125, 0.2211], ["As", 0.625, 0.875, 0.2211], ["As", 0.875, 0.625, 0.2211], ["Ga", 0.0, 0.25, 0.1769], ["Ga", 0.25, 0.0, 0.1769], ["Ga", 0.0, 0.75, 0.1769], ["Ga", 0.25, 0.5, 0.1769], ["Ga", 0.5, 0.25, 0.1769], ["Ga", 0.75, 0.0, 0.1769], ["Ga", 0.5, 0.75, 0.1769], ["Ga", 0.75, 0.5, 0.1769], ["As", 0.125, 0.125, 0.1327], ["As", 0.375, 0.375, 0.1327], ["As", 0.125, 0.625, 0.1327], ["As", 0.375, 0.875, 0.1327], ["As", 0.625, 0.125, 0.1327], ["As", 0.875, 0.375, 0.1327], ["As", 0.625, 0.625, 0.1327], ["As", 0.875, 0.875, 0.1327], ["Ga", 0.001, 0.0042, 0.0874], ["Ga", 0.249, 0.2489, 0.0863], ["Ga", 0.996, 0.5071, 0.0879], ["Ga", 0.249, 0.7528, 0.0868], ["Ga", 0.4978, 0.0011, 0.0873], ["Ga", 0.7522, 0.2508, 0.0889], ["Ga", 0.4988, 0.5084, 0.0881], ["Ga", 0.7482, 0.7513, 0.0877], ["As", 0.1235, 0.3872, 0.044], ["As", 0.3784, 0.1235, 0.0392], ["As", 0.1237, 0.8831, 0.0386], ["As", 0.3837, 0.6441, 0.0416], ["As", 0.6338, 0.3836, 0.0466], ["As", 0.8817, 0.136, 0.0424], ["As", 0.6252, 0.8791, 0.0435], ["As", 0.8781, 0.6379, 0.0401], ["Ga", 0.0186, 0.2533, 0.9984], ["Ga", 0.2287, 0.0247, 0.9928], ["Ga", 0.967, 0.7961, 0.9956], ["Ga", 0.2751, 0.4925, 0.0057], ["Ga", 0.4909, 0.2814, 0.0049], ["Ga", 0.7535, 0.0066, 0.0029], ["Ga", 0.5227, 0.7576, 0.991], ["Ga", 0.7371, 0.5225, 0.0002], ["O", 0.6365, 0.2978, 0.5993], ["Ta", 0.7702, 0.4106, 0.592], ["O", 0.9857, 0.8446, 0.8523], ["O", 0.1656, 0.0065, 0.7599], ["O", 0.6517, 0.7461, 0.7187], ["O", 0.7714, 0.2743, 0.7992], ["Dy", 0.967, 0.2927, 0.662], ["Dy", 0.2395, 0.5452, 0.6416], ["O", 0.1384, 0.2034, 0.682], ["Dy", 0.2932, 0.1829, 0.6427], ["N", 0.4843, 0.1477, 0.6556], ["O", 0.6541, 0.1076, 0.9752], ["O", 0.8246, 0.4327, 0.65], ["O", 0.7553, 0.9919, 0.7445], ["O", 0.011, 0.5176, 0.954], ["O", 0.8555, 0.9013, 0.9736], ["O", 0.7919, 0.0896, 0.9119], ["O", 0.0631, 0.5792, 0.4673], ["O", 0.763, 0.7415, 0.8924], ["O", 0.5393, 0.0725, 0.8963], ["O", 0.3448, 0.5928, 0.7883], ["O", 0.7196, 0.0087, 0.6383], ["O", 0.6095, 0.6148, 0.9828], ["Dy", 0.8029, 0.891, 0.6879], ["O", 0.8428, 0.5569, 0.7367], ["O", 0.6349, 0.2461, 0.7121], ["Dy", 0.4123, 0.1663, 0.8406], ["O", 0.2749, 0.5194, 0.7142], ["Ta", 0.4843, 0.2056, 0.7361], ["Dy", 0.9374, 0.3077, 0.527], ["O", 0.5452, 0.0521, 0.5701], ["O", 0.883, 0.3439, 0.4618], ["O", 0.7919, 0.7353, 0.7957], ["O", 0.0949, 0.4944, 0.7794], ["O", 0.1725, 0.7416, 0.6779], ["O", 0.2338, 0.7192, 0.8907], ["O", 0.9099, 0.1044, 0.6775], ["Dy", 0.5334, 0.3493, 0.6523], ["O", 0.9997, 0.2673, 0.9378], ["O", 0.2076, 0.0093, 0.9317], ["Ta", 0.6418, 0.1807, 0.9215], ["Dy", 0.3537, 0.9211, 0.7824], ["N", 0.2477, 0.2638, 0.8921], ["Dy", 0.3008, 0.3803, 0.5499], ["O", 0.2257, 0.7749, 0.8119], ["O", 0.1149, 0.1213, 0.4656], ["O", 0.7381, 0.3625, 0.5329], ["Dy", 0.9208, 0.5851, 0.6691], ["O", 0.9048, 0.4826, 0.5643], ["Dy", 0.4077, 0.4038, 0.916], ["O", 0.4115, 0.0628, 0.7434], ["O", 0.561, 0.5146, 0.6915], ["Dy", 0.4472, 0.4773, 0.7458], ["O", 0.3781, 0.311, 0.7087], ["Dy", 0.0789, 0.5742, 0.5381], ["N", 0.7586, 0.7571, 0.5035], ["Dy", 0.1648, 0.3989, 0.8392], ["N", 0.017, 0.7806, 0.5531], ["Ta", 0.1267, 0.1061, 0.8046], ["O", 0.2476, 0.8113, 0.6006], ["Dy", 0.9013, 0.4181, 0.9053], ["O", 0.7456, 0.2961, 0.8888], ["O", 0.6067, 0.6063, 0.4632], ["O", 0.148, 0.1638, 0.9809], ["Dy", 0.1622, 0.8897, 0.8753], ["O", 0.0118, 0.1256, 0.5467], ["O", 0.6075, 0.5405, 0.7837], ["O", 0.2888, 0.2305, 0.4976], ["O", 0.0468, 0.5567, 0.8751], ["N", 0.1953, 0.2493, 0.7922], ["Dy", 0.8932, 0.6696, 0.8498], ["O", 0.4901, 0.0002, 0.8202], ["Dy", 0.8854, 0.066, 0.603], ["Dy", 0.6169, 0.9148, 0.5257], ["O", 0.9604, 0.8668, 0.7258], ["N", 0.5447, 0.7776, 0.9325], ["O", 0.0365, 0.7643, 0.9411], ["Dy", 0.3387, 0.8245, 0.5335], ["Ta", 0.6426, 0.6429, 0.9215], ["O", 0.2497, 0.5532, 0.9519], ["Dy", 0.8001, 0.1752, 0.7378], ["O", 0.5571, 0.3001, 0.9524], ["O", 0.3712, 0.3782, 0.9845], ["Ta", 0.3323, 0.6672, 0.8421], ["O", 0.6561, 0.5409, 0.5984], ["Dy", 0.1653, 0.3576, 0.7281], ["O", 0.9852, 0.325, 0.8475], ["Dy", 0.9121, 0.4128, 0.7865], ["Ta", 0.3232, 0.8206, 0.6675], ["Ta", 0.1723, 0.1267, 0.5279], ["O", 0.2412, 0.1959, 0.5773], ["O", 0.9559, 0.0987, 0.792], ["O", 0.3551, 0.3729, 0.6232], ["Ta", 0.083, 0.7951, 0.6067], ["O", 0.0513, 0.6376, 0.6199], ["O", 0.4628, 0.7631, 0.8405], ["Dy", 0.581, 0.2582, 0.5307], ["O", 0.7912, 0.719, 0.6545], ["Dy", 0.2014, 0.6637, 0.7477], ["O", 0.46, 0.9379, 0.4897], ["O", 0.7684, 0.5242, 0.942], ["O", 0.0482, 0.0844, 0.8723], ["Dy", 0.0811, 0.0063, 0.6958], ["N", 0.4814, 0.4317, 0.5123], ["O", 0.8036, 0.9598, 0.5531], ["O", 0.3456, 0.8017, 0.726], ["Dy", 0.8769, 0.9165, 0.7879], ["O", 0.2551, 0.9791, 0.6625], ["N", 0.4892, 0.2933, 0.7868], ["Ta", 0.1347, 0.1684, 0.9173], ["O", 0.2225, 0.9779, 0.5329], ["O", 0.5226, 0.7609, 0.5499], ["O", 0.313, 0.5088, 0.8649], ["Dy", 0.5853, 0.9066, 0.8657], ["Dy", 0.636, 0.3911, 0.8351], ["O", 0.4902, 0.8797, 0.6473], ["O", 0.2354, 0.7005, 0.5023], ["O", 0.9433, 0.9284, 0.4751], ["Dy", 0.595, 0.667, 0.6524], ["Dy", 0.606, 0.5964, 0.5313], ["O", 0.253, 0.0245, 0.8357], ["O", 0.078, 0.4509, 0.6725], ["Ta", 0.1131, 0.6157, 0.927], ["O", 0.1105, 0.3788, 0.5274], ["N", 0.6406, 0.1387, 0.477], ["O", 0.5167, 0.2906, 0.8753], ["Ta", 0.5566, 0.0249, 0.6278], ["O", 0.5562, 0.5357, 0.8894], ["O", 0.2353, 0.543, 0.5738], ["O", 0.3932, 0.6729, 0.6492], ["Dy", 0.857, 0.1679, 0.8506], ["O", 0.8119, 0.5016, 0.8411], ["O", 0.7689, 0.9662, 0.8449], ["O", 0.999, 0.9216, 0.6336], ["Ta", 0.7129, 0.6408, 0.7566], ["Dy", 0.8661, 0.916, 0.904], ["O", 0.9494, 0.3084, 0.731], ["Ta", 0.8897, 0.8508, 0.5207], ["O", 0.8784, 0.2594, 0.5981]]}, "definitions": "The barrier for holes is the channel's valence edge less the insulator's, and that for electrons is the insulator's conduction edge less the channel's. By our own rule, the glass's valence edge passes over one filled level for every 20 anions, which in oxides usually puts it 0.2 to 0.7 eV under the highest, and with nitrogen can put it further. Its conduction edge passes over up to as many empty levels that are spread over fewer than ten atoms.", "run_times": ["r²SCAN and HSE06 on the channel's crystal in our DFT code (8 atoms): 46 s on 16 vCPUs (Intel Xeon).", "melt, quench and vibrations of the glass with PET-MAD, 6 runs (98 atoms): 802 to 1,254 s each on 4 vCPUs (Intel Xeon).", "r²SCAN relaxation of the glass in our DFT code, 6 runs (98 atoms): 187 to 1,142 s each on 16 vCPUs (AMD EPYC, Intel Xeon).", "levels of the glass in our DFT code, once with HSE06 and twice with dielectric-dependent PBE0, 6 runs (98 atoms): 209 to 432 s each on 16 vCPUs (AMD EPYC, Intel Xeon).", "melt and quench of the insulator on the channel with PET-MAD, 10 runs (227 atoms): 581 to 1,130 s each on 16 vCPUs (AMD EPYC, Intel Xeon).", "r²SCAN relaxation of the stack in our DFT code, 10 runs (227 atoms): 309 to 1,082 s each on 16 vCPUs (AMD EPYC, Intel Xeon)."]}